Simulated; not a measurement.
{"formula": "SrAl2As2", "space_group": "R-3m", "property": "electronic permittivity and Born charges", "method": {"name": "HSE06 perturbation theory, with the ions held, on the structure from r²SCAN+rVV10", "program": "dft", "known_error": "In our tests of HSE06 on 19 crystals without moments, the electronic permittivity was typically 2% from the measured one, and at worst 35% too low."}, "notes": ["The indices and the reflectance, at normal incidence, hold well below the gap and above the vibrations, and the polarisability is by Clausius and Mossotti's relation. A single permittivity is a mean over directions, and the single index and the reflectance follow from the mean electronic permittivity. The principal indices are listed lowest first, and the birefringence is their spread.", "Tensors have x along a and y in the plane of a and b, and a Born tensor is that of the atom at its site's listed position, with a row for each direction of the field.", "The structure's stability wasn't tested in HSE06."], "caution": "Some of these results are doubtful; see the notes after them.", "values": {"electronic_permittivity": 9.55, "refractive_index": 3.09, "principal_refractive_indices": [3.064, 3.064, 3.139], "birefringence": 0.075, "reflectance_below_the_gap": 0.261, "electronic_polarisability_Å3_per_formula_unit": 21.7, "electronic_permittivity_tensor": [[9.39, 0, 0], [0, 9.39, 0], [0, 0, 9.85]], "born_charges_e": [{"site": "Sr", "mean": 2.48, "tensor": [[2.04, 0, 0], [0, 2.04, 0], [0, 0, 3.38]]}, {"site": "Al", "mean": 1.69, "tensor": [[2.03, 0, 0], [0, 2.03, 0], [0, 0, 1.02]]}, {"site": "As", "mean": -2.94, "tensor": [[-3.05, 0, 0], [0, -3.05, 0], [0, 0, -2.71]]}]}, "structure": {"cell": {"a": 4.035, "c": 26.136}, "sites": [["Sr", "3a", 0, 0, 0], ["Al", "6c", 0, 0, 0.4511], ["As", "6c", 0, 0, 0.2538]], "relaxed_in": "r²SCAN+rVV10", "starting_structure": "a calculated one from the Alexandria database"}, "ground_state": {"method": "r²SCAN+rVV10", "program": "dft", "energy_above_hull_meV_per_atom": 47, "magnetic_order": "none"}, "notes_on_the_results": {"notes": ["Those differ slightly, which adds to the error of any difference between the runs, and can by itself fail a check.", "The field's k-mesh was a little too coarse. So HSE06's response is corrected by two thirds of the change that r²SCAN shows from that mesh to a converged one, since HSE06's electronic permittivity changed by about that share in our tests. Uncorrected, the mean electronic permittivity is 9.24.", "Where the gap without exact exchange is narrow or closed, as it is here, HSE06's electronic permittivity can be far off.", "The remaining notes are on the crystal's structure and ground state.", "Another structure of this formula, one built by analogy with a form of SrGa₂As₂, in space group P2/m, lies 7 meV per atom below the crystal.", "In r²SCAN+rVV10, a gap as narrow as this crystal's is often half the real one, or less."]}, "run_times": {"this_property": ["HSE06 single point (5 atoms, 100 k-points): 11 s on 16 vCPUs (Intel Xeon).", "HSE06 DFPT permittivity and Born charges with their ground state (5 atoms, 100 k-points): 8.3 min on 16 vCPUs (Intel Xeon).", "r²SCAN DFPT permittivity and Born charges with their ground state (5 atoms, 100 k-points): 1.8 min on 4 vCPUs (Intel Xeon).", "r²SCAN DFPT permittivity and Born charges with their ground state (5 atoms, 242 k-points, 1,323-point k-mesh for the density and further k-points of its own for the field's response): 54 s on 16 vCPUs (Intel Xeon).", "Together these used 2.6 vCPU-hours."]}}